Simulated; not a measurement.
{"formula": "BaAg2F6", "space_group": "P-31m", "property": "dielectric response", "method": {"name": "PBEsol+U (U = 5 eV on Ag) perturbation theory, at 0 K, in its magnetic order", "program": "dft", "known_error": "In our tests of PBEsol on magnetic insulators, nearly all with a U, the electronic permittivity was typically 17% above the measured one (17 crystals, whose mean errors ran from 5 to 40%), and the static one typically 15% off, mostly too high, and at worst by about 43% (19, many measured at room temperature), but no tested crystal had a moment on a 4d or 5d metal."}, "notes": ["HSE06, or a U, can also open a gap in a crystal that is really a metal, and an insulator's response then doesn't apply to it.", "The indices and the reflectance, at normal incidence, hold well below the gap and above the vibrations, and the polarisability is by Clausius and Mossotti's relation. A single permittivity is a mean over directions, and the single index and the reflectance follow from the mean electronic permittivity. The principal indices are listed lowest first, and the birefringence is their spread.", "Tensors have x along a and y in the plane of a and b.", "The listed frequencies are harmonic, at Γ and transverse, with each degenerate set given once. Stability away from Γ wasn't calculated.", "The static permittivity is for a cell that keeps its shape, so it leaves out any part from a piezoelectric strain.", "The remaining notes are on the crystal's structure and ground state.", "Without a U, r²SCAN can turn an insulating oxide or halide with moments into a metal.", "r²SCAN can give a metal moments that are too large, or that the real one lacks, and can choose the wrong order."], "caution": "Some of these results are doubtful; see the notes after them.", "structure": {"cell": {"a": 5.988, "c": 5.165}, "sites": [["Ag", "2c", "1/3", "2/3", 0], ["Ba", "1b", 0, 0, 0.5], ["F", "6k", 0.362, 0, 0.2133]], "relaxed_in": "r²SCAN", "starting_structure": "a calculated one from the Alexandria database"}, "values": {"static_permittivity": 7.97, "electronic_permittivity": 2.78, "ionic_permittivity": 5.2, "refractive_index": 1.67, "principal_refractive_indices": [1.515, 1.686, 1.786], "birefringence": 0.271, "reflectance_below_the_gap": 0.062, "electronic_polarisability_Å3_per_formula_unit": 14.5, "static_permittivity_tensor": [[6.99, 0, 1.41], [0, 7.87, 0], [1.41, 0, 9.06]], "electronic_permittivity_tensor": [[2.51, 0, 0.27], [0, 3.19, 0], [0.27, 0, 2.63]], "born_charges_e": [{"site": "Ag", "mean": 2.01, "tensor": [[1.86, 0, 0.17], [0, 2.62, 0], [0.36, 0, 1.55]]}, {"site": "Ba", "mean": 2.88, "tensor": [[2.43, 0, 0.23], [0, 2.93, 0], [-0.13, 0, 3.28]]}, {"site": "F1", "mean": -1.17, "tensor": [[-0.96, 0, -0.44], [0, -1.6, 0], [-0.48, 0, -0.94]]}, {"site": "F2", "mean": -1.14, "tensor": [[-1.06, 0.15, 0.08], [0.08, -1.24, 0.58], [0.09, 0.63, -1.12]]}], "infrared_active_frequencies_cm-1": [56, 92, 98, 117, 142, 148, 186, 208, 286, 347, 385, 407], "permittivity_that_each_adds": [1.74, 0.85, 0.09, 0.01, 0.05, 0.53, 0.85, 0.11, 0.06, 0.4, 0.37, 0.15], "other_optical_frequencies_cm-1": [55, 101, 112, 135, 144, 171, 206, 221, 238, 384, 385, 431], "highest_polar_longitudinal_frequency_cm-1": 464}, "ground_state": {"method": "r²SCAN", "program": "dft", "energy_above_hull_meV_per_atom": 109, "magnetic_order": "ferromagnetic", "kind_of_order_is_decided_in_this_method": false}, "notes_on_the_results": {"notes": ["Those differ slightly, which adds to the error of any difference between the runs, and can by itself fail a check.", "In r²SCAN the gap is under 0.3 eV, so the crystal was relaxed again in PBEsol+U, with a U of 5 eV on Ag. These results are for that crystal, and the structure that is given is the one from which it began. The new cell is 1.8% larger, with the space group C2/m, and its gap on the k-mesh is 1.42 eV. Any axes, sites and symmetries in these results are that group's.", "Of the 5.20 that the ions add to the mean permittivity, 1.74 comes from the vibration at 56 cm⁻¹ (kinetic energy 62% F and 35% Ba), 0.85 from that at 92 cm⁻¹ (60% Ba, 27% F and 13% Ag) and 0.85 from that at 186 cm⁻¹ (75% F and 18% Ba). The polar vibrations' mean frequency, weighted by what each adds and taken over inverse squares, is 85 cm⁻¹.", "The lowest optical vibration's kinetic energy is 61% F and 39% Ag, and the highest one's 92% F.", "In PBEsol+U the crystal relaxed again into space group C2/m. So the given structure's own values may differ.", "The crystal has no gap in r²SCAN, and a separate run found one of 1.28 eV in HSE06. That gap is from a start with the d or f orbitals filled another way, which ends 30 meV per atom below the usual start, with no atom moved. A run from such a start needn't keep the magnetic order.", "With so narrow a gap the electronic permittivity can be far off.", "The remaining notes are on the crystal's structure and ground state.", "The magnetic order is undecided, since the lowest states are too close to rank with confidence.", "The Ag ions lie on a symmetry axis and, by a rough count from the net moment, may have their d level partly filled, and no run started from a Jahn–Teller distortion that alternates from ion to ion. So r²SCAN could have missed a gap that needs such a distortion, or an order of the orbitals or charges."]}, "run_times": {"this_property": ["PBEsol+U single point, 10 runs (9 atoms, spin-polarised): from 8 s to 48 s (both of those: 80 k-points) on 4 vCPUs (Intel Xeon), summing to 2.8 min.", "PBEsol+U search for the lowest filling of the orbitals, 3 runs (9 atoms, 3×3×3 k-mesh, spin-polarised, light settings): 8 s to 3.8 min each on 4 vCPUs (Intel Xeon), summing to 4.4 min.", "PBEsol+U single point, 2 runs (9 atoms, 80 k-points, spin-polarised): 48 s to 2.5 min each on 4 vCPUs (Intel Xeon).", "PBEsol+U relaxation, 2 runs (9 atoms, spin-polarised): 4 s (135 k-points, 2 steps) and 10 s (150 k-points, 11 steps) on 16 vCPUs (AMD EPYC).", "PBEsol+U relaxation (9 atoms, 60 k-points, spin-polarised, 9 steps): 33 s on 4 vCPUs (Intel Xeon).", "PBEsol+U single point with band energies (9 atoms, 240 k-points, bands at 126 k-points, spin-polarised): 27 s on 16 vCPUs (Intel Xeon).", "PBEsol+U single point with band energies (9 atoms, 240 k-points, bands at 37 k-points, spin-polarised): 22 s on 4 vCPUs (Intel Xeon).", "PBEsol+U DFPT Γ-point phonons, permittivity and Born charges with their ground state (9 atoms, 90 k-points, further k-points of its own for the field's response, spin-polarised): 22 s on 16 vCPUs (AMD EPYC).", "Together these used 62 vCPU-minutes."]}}